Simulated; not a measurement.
{"formula": "Ba2TmCu3O6", "space_group": "P4/mmm", "property": "refractive index and optical absorption", "method": {"name": "r²SCAN by independent particles, moved to HSE06's gap, without excitons, local fields, phonons or spin–orbit coupling", "program": "our DFT code", "known_error": "We have no test on magnets or with 4f electrons held in the core, and in our tests on 54 other crystals with direct gaps over 1.2 eV, it missed the refractive index measured below the gap by 3% on average."}, "notes": ["The onsets share the error of HSE06's gap. In our tests on nine magnetic oxides of copper, HSE06's gap was always wider than the measured one, by 1.4 eV on average.", "The remaining notes are on the crystal's structure and ground state.", "Tm is calculated as trivalent, with its 4f electrons held in the core, so their moment and levels are left out. Its PAW file is pslibrary's, regenerated with an added f projector that was set by agreement with VASP.", "Tm's empty 4f level may really lie below the conduction band, and narrow the gap.", "r²SCAN can choose the wrong magnetic order, or give one to a crystal that really has none."], "caution": "Some of these results are doubtful; see the notes after them.", "structure": {"cell": {"a": 3.826, "c": 11.885}, "sites": [["Ba", "2g", 0, 0, 0.3048], ["Tm", "1a", 0, 0, 0], ["Cu", "1d", 0.5, 0.5, 0.5], ["Cu", "2h", 0.5, 0.5, 0.1313], ["O", "2h", 0.5, 0.5, 0.3487], ["O", "4i", 0, 0.5, 0.1171]], "relaxed_in": "r²SCAN", "starting_structure": "a calculated one from the Open Quantum Materials Database"}, "values": {"refractive_index_at_long_wavelengths": 2.18, "electronic_permittivity": 4.75, "refractive_index_at_589_nm": 2.3, "refractive_index_at_589_nm_by_polarisation": {"across c": 2.43, "along c": 2.0}, "birefringence_at_long_wavelengths": 0.331, "birefringence_at_589_nm": 0.438, "abbe_number": null, "onset_of_direct_absorption_at_1_per_μm_eV": 3.12, "onset_above_band_gap_eV": 0.69, "onset_of_direct_absorption_at_10_per_μm_eV": 3.72, "direct_absorption_at_589_nm_per_μm": 0, "efficiency_of_an_ideal_solar_cell_0.5_μm_thick_by_direct_absorption_percent": 2.1}, "ground_state": {"method": "r²SCAN", "program": "our DFT code", "energy_above_hull_meV_per_atom": 0, "magnetic_order_without_4f_moments": "antiferromagnetic"}, "notes_on_the_results": {"notes": ["Every transition is moved up by 2.42 eV, which makes the least direct gap 3.10 eV, as in HSE06. The band gap in HSE06 is 2.43 eV, and without phonons nothing is absorbed between the two.", "The transition across r²SCAN's least direct gap is forbidden or nearly so: its Kane energy 2|p|²/m is under 0.01 eV. The first transition at that point whose mean Kane energy is 1 eV or more lies 2.48 eV higher.", "Some polarisation reaches 1 per μm at 3.11 eV, and at 3.27 eV all of them do, a spread of 0.16 eV. By axis, it is first reached at 3.11 eV across c and 3.27 eV along c. In between, the strongest absorption falls back to 1.4 per μm, at 3.27 eV.", "Up to 10 eV, the mean ε₂, smoothed, has peaks of 11 at 3.8 eV, 4.5 at 6.0 eV and 3.4 at 7.0 eV.", "The mean index rises by 0.1122 from 656 to 486 nm, for an Abbe number of 11.6, which doesn't count, since with phonons the crystal would absorb some of that light across its indirect gap.", "Sunlight (AM1.5G) offers 7.1 mA/cm² above the band gap of 2.43 eV, of which a film 500 nm thick on a mirror, with no reflection at its front, absorbs 1.1 by direct transitions. With only the radiative loss of a perfect absorber with that gap, a film's efficiency would be 2.1%. With so indirect a gap a real film also absorbs with a phonon's help, as silicon does, and could be far more efficient. That is as uncertain as the absorption near the edge.", "The shift exceeds the gap that it corrects, so the strength of the absorption near the edge is uncertain. Where that absorption is strong, the index is uncertain too, even at long wavelengths. In a magnet one shift for all transitions is crude, and those within an ion's own shell, which colour many such crystals, are missing. The 4f electrons of Tm are held in the core, so every transition from or to them is missing, and the real crystal can absorb light below these onsets.", "The remaining notes are on the crystal's structure and ground state.", "Without a U, the gap in r²SCAN of a compound with moments on an open d shell can be several times too narrow."]}, "run_times": {"this_property": ["Our DFT code, HSE06 single point with band energies (24 atoms, 18 k-points, bands at 4 k-points, spin-polarised): 4.3 min on 16 vCPUs (AMD EPYC).", "Our DFT code, r²SCAN single point with independent-particle optics, 2 runs (24 atoms, 100 k-points, spin-polarised): 26 s (1 k-point for the optics, 62 empty bands) and 16 min (104 empty bands) on 16 vCPUs (AMD EPYC).", "Together these used 5.4 vCPU-hours."]}}